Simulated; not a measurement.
{"formula": "Mn2NiPd6", "space_group": "Fmmm", "property": "relaxed structure and formation energy", "method": {"name": "r²SCAN", "program": "dft", "known_error": "On magnetic metals in our tests, it missed measured formation enthalpies by 0.08 eV per atom and volumes by 2% on average. Its competing phases and elements may have used any of our builds. Put on one zero, their energies agreed within 0.13 meV per atom in nine of ten, but about one magnetic run in fifty ended in another state."}, "notes": ["A learned potential took the relaxation's first steps, and DFT finished it. No distortion of lower symmetry was looked for, except any that an order of spins or orbitals brings, so the crystal may be unstable against one.", "The hull is built from a list of measured and predicted phases of these elements, in the same method. Most of those were relaxed by a learned potential and then loosely by DFT, which in a few left the potential's cell as it was.", "In our tests the cohesive energies of 22 transition metals missed by 0.4 eV per atom on average, and a compound carries its elements' errors in proportion.", "The states at the Fermi level are averaged over about 0.1 eV.", "A label such as Pd1 counts that element's sites, in the structure's order.", "The formation energy is relative to antiferromagnetic δ-Mn (lower in r²SCAN than its usual form), ferromagnetic fcc Ni and fcc Pd (ferromagnetic in r²SCAN, unlike the real metal; the moments lower that metal by about 10 meV per Pd atom).", "Our list of phases has no other structure of this formula, so none was compared.", "r²SCAN can give a metal moments that are too large, or that the real one lacks, and can choose the wrong order."], "caution": "Some of these results are doubtful; see the notes after them.", "structure": {"cell": {"a": 3.909, "b": 11.243, "c": 11.77}, "sites": [["Mn", "8i", 0, 0, 0.3387], ["Ni", "4a", 0, 0, 0], ["Pd", "8h", 0, 0.3392, 0], ["Pd", "16m", 0, 0.1595, 0.1664]], "relaxed_in": "r²SCAN", "before_relaxation": {"source": "a calculated one from the Alexandria database", "space_group": "Fmmm", "cell": {"a": 3.931, "b": 11.369, "c": 11.86}, "sites": [["Mn", "8i", 0, 0, 0.3418], ["Ni", "4a", 0, 0, 0], ["Pd", "8h", 0, 0.3384, 0], ["Pd", "16m", 0, 0.1585, 0.1671]]}}, "values": {"formation_energy_eV_per_atom": -0.29, "energy_above_hull_meV_per_atom": 34, "cohesive_energy_eV_per_atom": 4.26, "band_gap_eV": 0.0, "states_at_fermi_level_per_eV_per_atom": 0.68, "unenhanced_sommerfeld_coefficient_mJ_per_K2_per_mol_of_atoms": 1.61, "density_g_per_cm3": 10.36, "volume_Å3_per_atom": 14.37, "magnetic_order": "antiferromagnetic", "kind_of_order_is_decided_in_this_method": false, "net_moment_μB_per_formula_unit": 0.0, "dimensions_of_bonding": 3, "is_polar": false, "nearest_neighbours_Å": {"Mn–Pd": 2.62, "Ni–Pd": 2.66}, "neighbours": {"Mn": "8 Pd (2 at 2.62, 4 at 2.65 and 2 at 2.71 Å), 2 Ni at 2.72 Å and 2 Mn at 2.86 Å [cuboctahedron]", "Ni": "8 Pd at 2.66 Å and 4 Mn at 2.72 Å [cuboctahedron]", "Pd1": "2 Mn at 2.62 Å, 2 Ni at 2.66 Å and 8 Pd (4 at 2.77, 2 at 2.80 and 2 at 2.81 Å) [cuboctahedron]", "Pd2": "3 Mn (2 at 2.65 and 1 at 2.71 Å), 1 Ni at 2.66 Å and 8 Pd at 2.77 to 2.83 Å [cuboctahedron]"}, "shortest_distances_of_other_pairs_Å": {"Ni–Ni": 3.91}, "lowest_mixture_of_other_formulas": [{"formula": "MnPd3", "space_group": "I4/mmm", "share_of_atoms": 0.889, "formation_energy_eV_per_atom": -0.364, "structure_is_from": "the Materials Project"}, {"formula": "Ni", "share_of_atoms": 0.111}], "energy_above_that_mixture_meV_per_atom": 34}, "notes_on_the_results": {"notes": ["The magnetic order is undecided, since the lowest states are too close to rank with confidence."]}, "run_times": {"relaxation_and_ground_state": ["The learned potential PET-OMat, first guess at the structure, which DFT may not use (9 atoms): 13 s on 4 vCPUs (AMD EPYC).", "r²SCAN single point, 6 runs (9 atoms, spin-polarised): from 13 s (81 k-points) to 43 s (375 k-points, light settings) on 4 vCPUs (AMD EPYC), summing to 2.4 min.", "r²SCAN single point, 10 runs (spin-polarised): from 10 s (18 atoms, 160 k-points, light settings) to 52 s (18 atoms, 180 k-points, light settings) on 16 vCPUs, summing to 4.2 min.", "r²SCAN relaxation, 5 runs (spin-polarised): from 15 s (9 atoms, 375 k-points, 5 steps) to 81 s (18 atoms, 168 k-points, 6 steps) on 16 vCPUs, summing to 3.7 min.", "r²SCAN single point with band energies (18 atoms, 324 k-points, bands at 139 k-points, spin-polarised): 51 s on 16 vCPUs (AMD EPYC).", "Together these used 2.5 vCPU-hours."]}}